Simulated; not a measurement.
{"formula": "Ca2Fe2O5", "space_group": "Pnma", "property": "the elastic constants, and the bulk, shear and Young's moduli", "method": {"name": "small strains, starting from the crystal as relaxed in revPBE", "program": "our DFT code", "run_in": "revPBE", "as_run": ["Our DFT code strained the relaxed crystal, in revPBE."], "in_general": "The cell is strained slightly along each independent direction, its atoms are relaxed, and the elastic constants are read from the stresses, in the ground state's own method and magnetic order. The moduli are Hill's means for a dense polycrystal at 0 K. They say how a perfect crystal gives at first, and nothing of when it yields or breaks. Our DFT code, VASP or ABINIT gives the forces and stresses, and our own scripts fit the constants to them. Outside our DFT code they also relax the atoms, and they correct VASP's stress for its cutoff."}, "notes": ["Our DFT code strained the relaxed crystal, in revPBE."], "structure": {"cell": {"a": 5.53, "b": 14.953, "c": 5.628}, "sites": [["Ca", "8d", 0.0339, 0.11, 0.4814], ["Fe", "4a", 0, 0, 0], ["Fe", "4c", 0.0524, 0.25, 0.9379], ["O", "4c", 0.3925, 0.25, 0.867], ["O", "8d", 0.0291, 0.6414, 0.9232], ["O", "8d", 0.2207, 0.5182, 0.2786]], "relaxed_in": "revPBE", "starting_structure": "a measured one from the Crystallography Open Database"}, "values": {"bulk_modulus_in_GPa": 112, "shear_modulus_in_GPa": 48, "Young's_modulus_in_GPa": 126}, "notes_on_the_results": {"notes": ["Elastic constants in GPa (atoms relaxed under strains of about 1%, x along a and y in the plane of a and b): C₁₁ = 176, C₁₂ = 80.9, C₁₃ = 75.8, C₂₂ = 165, C₂₃ = 84.2, C₃₃ = 181, C₄₄ = 58.1, C₅₅ = 36.9, C₆₆ = 55.1.", "A polycrystal, by Hill's mean: bulk modulus 112 GPa, shear modulus 48.1 GPa, Young's modulus 126 GPa, Poisson's ratio 0.31."]}, "run_times": {"this_calculation": ["Our DFT code, revPBE relaxation in a fixed cell for the elastic constants, 7 runs (36 atoms, 120 k-points, spin-polarised): from 2.2 min (1 step) to 11 min (6 steps) on 16 vCPUs, summing to 38 min."]}}